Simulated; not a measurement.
{"fragment": "(CH3)3CNH2", "formula": "C4H11N", "covered_by": "PhEt*, 3 in the cell, or 1.7 a nm²", "abbreviations": {"PhEt": "ethylbenzene, C8H10"}, "face": "Mo(110)", "about": "Part of a network of reactions for the thermal atomic layer deposition of Mo on itself. The slab was cut from the crystal at rev-vdW-DF2's lattice (a = 3.149 Å), and is 6.7 Å thick, with its lowest 50% of atoms held. In rev-vdW-DF2's tests of this slab with Cl, CO and an adatom, a finer k-mesh than the energies' moved an energy of adsorption by up to 0.03 eV (1.5%), a wider cell (where the site was the same) by 0.02 eV (0.8%), and more held layers by 0.02 eV (0.9%), where the percentages are of those energies' mean size. ", "method": "Plane-wave PAW DFT in our DFT code. rev-vdW-DF2 made the structures and vibrations, from starts that learned potentials proposed, and r²SCAN+rVV10, optB88-vdW and RPBE are single points on those structures. optB88-vdW is close kin to rev-vdW-DF2, so their agreement shows little. RPBE has no dispersion, so it binds large fragments too weakly, to the slab and to each other. A star marks what is adsorbed. Energies are electronic, with no zero-point energy unless they say so. PET-MAD ran with D3 dispersion. The slab is Mo100, with its lowest 50 atoms held, in a cell of 1.75 nm² by 25 Å, with a dipole correction. Its k-mesh is 2×2 shifted for structures and 3×3 for energies, which are extrapolated from a Gaussian smearing of 0.2 eV. Each energy had a search for lower electronic states. rev-vdW-DF2's also tested for a magnet, and the other methods have spin only where it found one. In a bond or a structure the slab's atoms are marked (s) and the layer's (l), and z is from the slab's highest atom under the layer alone. Atoms count as bonded within 1.22 times the sum of their covalent radii plus 0.1 Å, and hollows of different stacking aren't told apart. Wavenumbers are with the slab held still, so by the reduced mass the stretch of a bond to one of its atoms is too low, by up to about half where that atom is much the lighter. The layer is held still too, so the stretch of a heavy atom's bond to one of its light atoms can be several times too low. The layer's copies are spectators, and whatever the equation names is added to them. Every structure has that same count, which stay whole on the slab but are arranged anew, and its energy is taken against the layer alone, as its own search arranged it, which needn't be the lowest way. What is added can squeeze the spectators into the rest of a small cell, which can cost more than on a wide face at this coverage. Only a metal atom that is added, bare or in a complex, may bond to spectators, and not if one of its ligands is their like. Any other bond to one counts as another species, and so as another step. Whether such a layer would form, or last at a process's temperature, isn't tested here.", "the_layer_alone_in_rev-vdW-DF2": {"copies_by_their_bonds": {"C to 1 Mo (×3); C to 2 Mo (×2); C to 3 Mo": 3}}, "known_errors": ["Against 9 binding energies of H, O and small molecules on Ru, Rh and Ir, derived from measurements, the mean absolute error was 0.33 eV (29% of the mean size) in rev-vdW-DF2, 0.49 (43%) in r²SCAN+rVV10, 0.33 (29%) in optB88-vdW and 0.29 (25%) in RPBE. In rev-vdW-DF2, all of them were too strong. RPBE's error is mostly that of NH₃ and two alkanes, which it binds too weakly or not at all. In rev-vdW-DF2, 7 differences between them of over 0.2 eV (0.61 on average) were 25% off, and 100% had the right sign. So rev-vdW-DF2 missed our pass mark (0.2 eV and 25%, with differences under 50% off and 85% right in sign). Trends between faces are barely tested. No measured case had a halogen, a precursor or a large ligand, or was on Mo or a compound.", "That check is of clean faces. Among spectators only two values were checked, water's binding among O on Ru and CO's barrier to burning among O on Rh (with 0.44 of a layer, against the measured 0.5), and the mean absolute error was 0.18 eV (20% of the mean size) in rev-vdW-DF2, 0.33 (37%) in r²SCAN+rVV10, 0.18 (21%) in optB88-vdW and 0.27 (30%) in RPBE. These are too few for a pass.", "A lower arrangement may exist. A fragment that is no step's reactant has seldom had such a start.", "Of 161 random states and tops on covered faces, a search twice as long from another seed found one lower by over 0.1 eV for 29 (18%), by 1.12 eV at most, and only a higher one for 25. It found one for 1 of the 2 that had none.", "In 14 random cases with no spin in the narrower cells, VASP's r²SCAN+rVV10 gave the saddles' heights over their two ends within 0.008 eV of this program's on average (1.0% of their mean size), and 0.04 eV at worst."], "search": "The learned potential PET-MAD relaxed 73 starts, and then 32 changes to the lowest. Another learned potential relaxed the lowest again. DFT relaxed 4 of the proposed structures.", "reaction": "(CH3)3CNH2(g) → (CH3)3CNH2*", "its_energy_eV": {"covered": {"rev-vdW-DF2": -1.13, "r²SCAN+rVV10": -1.19, "optB88-vdW": -1.29, "RPBE": 0.07, "range": "1.36 eV, 148% of their mean size (0.16 eV without RPBE)", "signs": "differ, but only by RPBE's"}, "clean": {"rev-vdW-DF2": -1.34, "r²SCAN+rVV10": -1.49, "optB88-vdW": -1.4, "RPBE": -0.36}}, "rise_from_the_clean_face_eV": {"rev-vdW-DF2": 0.21, "r²SCAN+rVV10": 0.3, "optB88-vdW": 0.11, "RPBE": 0.43, "range": "0.32 eV, 122% of their mean size (0.19 eV without RPBE)", "signs": "agree"}, "in_rev-vdW-DF2": {"bonded": "N to 1 Mo", "bonded_on_the_clean_face": "N to 1 Mo", "bonds_to_the_slab_Å": {"N14–Mo(s)": [2.34]}, "own_bonds_Å": {"C1–C5": 1.53, "C5–C6": 1.53, "C5–C10": 1.53, "C5–N14": 1.51}, "bader_charge_e": -0.03, "bader_charges_e": {"C1": -0.0, "C5": 0.32, "C6": 0.0, "C10": 0.02, "N14": -1.02}, "work_function_eV": {"the_layer_alone": 3.58, "with_it": 3.3}, "wavenumbers_cm-1": "37 56 63 107 122 175 220 267 283 322 353 394 426 494 532 730 861 906 915 935 983 985 1054 1094 1179 1233 1292 1345 1348 1373 1412 1419 1423 1432 1451 1453 1546 2880 2888 2931 2959 2963 2993 2997 2998 3008 3260 3326", "to_the_nearest_spectators_Å": ["H7–H(l) 2.39", "H15–H(l) 2.48", "H7–H(l) 3.52"], "structure_Å": "C1 0.00 0.00 3.48; H2 0.69 0.86 3.51; H3 -0.58 0.07 2.54; H4 -0.69 0.07 4.33; C5 0.77 -1.32 3.53; C6 -0.19 -2.51 3.45; H7 0.35 -3.47 3.47; H8 -0.79 -2.47 2.52; H9 -0.88 -2.49 4.31; C10 1.61 -1.40 4.81; H11 0.96 -1.36 5.70; H12 2.18 -2.34 4.84; H13 2.31 -0.55 4.87; N14 1.71 -1.37 2.35; H15 2.35 -0.57 2.42; H16 2.30 -2.21 2.45; Mo(s) 1.40 -1.33 0.03; H(l) 2.26 -4.62 2.60; H(l) 4.79 -1.01 2.58; H(l) -1.37 -6.42 2.62"}, "notes": ["Some of the clean face's values are from a cell of another width."], "run_times": ["a search for a fragment's layers with the learned potential PET-MAD (226 atoms): 3,383 s on 16 vCPUs (AMD EPYC).", "anneals by molecular dynamics, and relaxations with a learned potential, and not DFT (154 atoms): 136 s on one shared H100.", "relaxations with a learned potential, and not DFT, 2 runs (154 to 170 atoms): 2 to 3 s each on one shared H100.", "rev-vdW-DF2 relaxation of a slab in our DFT code, 9 runs (154 to 170 atoms): 256 to 600 s each on 16 vCPUs (AMD EPYC, Intel Xeon).", "a run of our DFT code that needed more memory, 2 runs (154 to 170 atoms): 186 to 521 s each on 16 vCPUs (AMD EPYC, Intel Xeon).", "rev-vdW-DF2 single point on a slab in our DFT code, with a search for lower electronic states, 2 runs (154 to 170 atoms): 259 to 403 s each on 32 vCPUs (AMD EPYC).", "a search for a fragment's poses with the learned potential PET-MAD (116 atoms): 726 s on 16 vCPUs (AMD EPYC).", "a search for a fragment's poses among spectators with the learned potential PET-MAD (170 atoms): 603 s on 16 vCPUs (AMD EPYC).", "rev-vdW-DF2 single point on a slab in our DFT code, with a search for lower electronic states, 2 runs (154 atoms): 61 to 548 s each on 16 vCPUs (AMD EPYC).", "r²SCAN+rVV10 single point on a slab in our DFT code, with a search for lower electronic states, 2 runs (154 to 170 atoms): 303 to 332 s each on 16 vCPUs (AMD EPYC).", "optB88-vdW single point on a slab in our DFT code, with a search for lower electronic states, 2 runs (154 to 170 atoms): 117 to 155 s each on 16 vCPUs (AMD EPYC).", "RPBE single point on a slab in our DFT code, with a search for lower electronic states, 2 runs (154 to 170 atoms): 88 to 123 s each on 16 vCPUs (AMD EPYC).", "rev-vdW-DF2 force constants of an adsorbate by finite differences in our DFT code, 3 runs (170 atoms): 1,114 to 4,399 s each on 16 vCPUs (AMD EPYC, Intel Xeon)."]}